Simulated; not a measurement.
{"formula": "Sn2O(C4O4)·H2O", "space_group": "C2/m", "property": "lattice thermal conductivity", "of": {"temperature_K": 300}, "method": {"name": "the phonons' Boltzmann equation with three-phonon, four-phonon and isotope scattering, and wave-like tunnelling between branches, on forces from r²SCAN+rVV10", "program": "The DFT code, phono3py 4.13 and FourPhonon 1.3, with our own scripts for the force constants", "known_error": "In our tests near 300 K, some in PBEsol, crystals that were too anharmonic for this method or had imaginary modes came out at 0.3 to 4 times the measured value."}, "notes": ["An element's sites are numbered in the order in which the structure lists them.", "Wavevectors q are in the reciprocal axes of the conventional cell.", "The values leave out spin–orbit coupling.", "The remaining notes are on the crystal's structure and ground state.", "The gap in r²SCAN+rVV10 is typically 20 to 30% too narrow, by our tests."], "caution": "Some of these results are doubtful; see the notes after them.", "values": {"conductivity_W_per_m_K": null}, "structure": {"cell": {"a": 12.431, "b": 7.805, "c": 8.211, "beta": 120.61}, "sites": [["Sn", "4g", 0, 0.2129, 0], ["Sn", "4i", 0.3091, 0, 0.1587], ["H", "8j", 0.1193, 0.3966, 0.46], ["C", "8j", 0.1163, 0.0936, 0.4726], ["C", "8j", 0.1834, 0.0935, 0.6798], ["O", "4i", 0.1179, 0, 0.0463], ["O", "4i", 0.3448, 0, 0.4594], ["O", "8j", 0.0755, 0.2088, 0.3491], ["O", "8j", 0.2264, 0.2039, 0.8085]], "relaxed_in": "r²SCAN+rVV10", "starting_structure": "a measured one from the Crystallography Open Database"}, "ground_state": {"method": "r²SCAN+rVV10", "program": "dft", "energy_above_hull_meV_per_atom": 324, "magnetic_order": "none"}, "notes_on_the_results": {"notes": ["The conductivity isn't settled, since the calculation gives its phonons a mean width of 8.4% of their frequencies, which is too wide for the method, whose limit is 8%. That width may be the method's error, since the crystal has stiff bonds, with phonons up to 3194 cm⁻¹, and where such bonds swing, as in a molecular ion, this method can overstate four-phonon scattering. Without four-phonon scattering, whose calculated rates are unsure once they are so high, the mean width would be 3.6%. The fitted force constants give no imaginary phonon.", "Much of the heat would pass by tunnelling between modes, which this method overestimates in a crystal of weakly bound layers, chains or molecules. The solution itself came to 1.17 W/(m K), as a mean over directions. That and the figures below may be far off, and count as no values. In our tests, crystals that were too anharmonic mostly came out at 0.4 to 0.9 times their measured conductivities, but CuI at 4 times. The force constants were fitted to the forces in 70 randomly displaced supercells, with Born charges found by perturbation theory with r²SCAN.", "By direction, the solution came to 0.53 W/(m K) along a, 1.73 along b and 1.07 along c, and its principal values are 0.53, 1.25 and 1.73. The lowest lies 1° from a. The lowest isn't settled, since much of it is tunnelling between modes, which this method overestimates across weakly bound layers or chains.", "The heat capacity is 1.98 MJ/(m³ K). In displacements as large as classical thermal motion's, the cubic forces are 15% of the harmonic ones. The strongest bonds set that figure, which says little of a loosely held atom. Over all the modes, most of which carry little heat, the phonons' widths are on average 8.4% of their frequencies, and would be 3.6% without four-phonon scattering. Four-phonon collisions make 26% of the scattering of those that carry the heat.", "Half of the heat is carried by phonons below 40 cm⁻¹, and nine tenths below 251, in a spectrum that reaches 3194 and whose widest gap runs from 1821 to 3141. Half is carried by free paths of over 6.9 nm, in modes that hold 0.91% of the heat capacity. Half is carried by phonons that are faster than 1.9 km/s, and half by those that live longer than 3.5 ps. These medians follow whichever modes still carry the heat, so more scattering can raise them.", "By frequency, in steps of 50 cm⁻¹ from zero, the shares of the heat are 65, 12, 5, 4, 4, 1, 2 and 3%, with 3% above 400. By branch, counted from the lowest at each wavevector, the first 6 carry 20, 25, 22, 4, 2 and 0%, and the other 78 together 26%.", "These are the 8 modes with the largest shares of the heat on this mesh of 210 wavevectors, each with its number of equivalent wavevectors, its frequency, speed and lifetime, and their joint share: branch 3 at q = (1/3, 1/7, −1/5), ×4, 40 cm⁻¹, 4.1 km/s, 4.4 ps, 4.4%; branch 1 at q = (1/3, 0, −1/5), ×2, 18 cm⁻¹, 1.8 km/s, 32 ps, 3.8%; branch 3 at q = (1/3, 1/7, 0), ×4, 42 cm⁻¹, 3.7 km/s, 4.6 ps, 3.7%; branch 2 at q = (0, 0, 1/5), ×2, 22 cm⁻¹, 2.5 km/s, 17 ps, 3.6%; branch 3 at q = (1/3, 0, 0), ×2, 33 cm⁻¹, 3.5 km/s, 7.0 ps, 3.1%; branch 3 at q = (0, 1/7, 0), ×2, 33 cm⁻¹, 4.7 km/s, 6.3 ps, 2.9%; branch 3 at q = (1/3, 0, −1/5), ×2, 28 cm⁻¹, 3.0 km/s, 8.7 ps, 2.8%; branch 2 at q = (0, 1/7, 0), ×2, 14 cm⁻¹, 2.5 km/s, 21 ps, 2.7%. The modes nearest Γ also stand for the longer waves that the mesh misses, so their shares, and those of the lowest frequencies, depend on the mesh. The four-phonon rates are sampled at random, so the lifetime and share of a mode that is scattered mostly that way can be far off.", "It would be 28% higher without four-phonon scattering, the same with one isotope of each element, and 1% lower by relaxation times, which treat every collision as resisting the flow. Tunnelling between modes gives 44% of it, or 0.51 W/(m K), which is left out of the shares of the heat above. Our own correction for the longest sound waves, which phono3py's mesh samples poorly, gives 9% of the conductivity. In grains of 100 nm, whose walls scatter every phonon, it is 1.09 W/(m K), or 93% as much. That includes 0.51 W/(m K) of tunnelling, which was calculated again with the walls' scattering added to the modes' widths. Of the heat in those grains, tunnelling aside, half is carried below 42 cm⁻¹ and nine tenths below 298, and the lowest three branches carry 64%. Tunnelling isn't calculated again for the mean values without four-phonon scattering and with one isotope of each element, but is held at 0.51 W/(m K).", "By the fitted force constants, the lowest optical mode at Γ is 46 cm⁻¹, with 74% of its kinetic energy on Sn (37% on Sn2 and 37% on Sn1) and 17% on O; and the lowest mode of the waves that double the cell, at q = (0, 0, 1/2), is 23 cm⁻¹, moving the atoms mostly along a, with 74% of its kinetic energy on Sn (42% on Sn1 and 32% on Sn2) and 24% on O. Under 40 cm⁻¹ the fit can be off by tens of cm⁻¹, and can hide a weak instability. A mode can be low because its atoms are heavy, so these shares needn't show which atom is held most loosely.", "At 300 K its phonons are strongly damped. Heat then also shifts their frequencies, which is left out, and can change the value by a third or more. The widths and the four-phonon share may be too high, and the conductivity too low, since the crystal has stiff bonds, with phonons up to 3194 cm⁻¹, and where such bonds swing, as in a molecular ion, this method can overstate four-phonon scattering. Hydrogen's zero-point motion is large, and its effect on the force constants is left out. In our test, r²SCAN gave LiH 1.5 times its measured conductivity, and NaH 3 times a pressed pellet's.", "A separate calculation of its harmonic spectrum, by frozen waves, found no imaginary mode at its own wavevectors."]}, "run_times": {"this_property": ["Drawing of randomly displaced supercells: 3 s on 4 vCPUs (AMD EPYC).", "r²SCAN+rVV10 single point, 74 runs: from 8 s (112 atoms, 2 k-points) to 44 s (140 atoms, 6 k-points) on 16 vCPUs (Intel Xeon), summing to 23 min.", "r²SCAN DFPT permittivity and Born charges with their ground state (28 atoms, 48 k-points, further k-points of its own for the field's response): 30 s on 16 vCPUs (Intel Xeon).", "phono3py and FourPhonon, phonon Boltzmann transport with three-phonon scattering and randomly sampled four-phonon processes, after a fit of force constants to given forces (28 atoms, 210 three-phonon q-points): 8.0 min on 16 vCPUs (AMD EPYC).", "Together these used 8.3 vCPU-hours."]}}